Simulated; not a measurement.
{"formula": "Y2HfO5", "space_group": "C2/c", "property": "spin–orbit splittings at the band edges", "method": {"name": "r²SCAN with spin–orbit coupling", "program": "dft", "known_error": "In our tests on 11 semiconductors with no atom heavier than tellurium, r²SCAN's split-off energies were typically 5% under the measured ones (in Carrier and Wei, arXiv:cond-mat/0403409), while its gaps are usually too narrow, and its spin splittings have had only one test against measurement (Sakano et al., arXiv:1205.3005)."}, "notes": ["The bands, and so the gap, were made self-consistent with spin–orbit coupling, with no atom moved.", "The crystal has an inversion, which with time reversal keeps every level twofold, so no band's spins are split.", "Coordinates of k are in the reciprocal axes of the conventional cell.", "The remaining notes are on the crystal's structure and ground state.", "The gap in r²SCAN is typically 20 to 30% too narrow, by our tests."], "caution": "The crystal's structure or ground state is in some doubt; see the notes after the results.", "values": {"r²SCAN_gap_without_the_coupling_eV": 5.16, "r²SCAN_gap_with_the_coupling_eV": 5.15, "valence_top_at": "zone-boundary point k = (1, 0, 0)", "conduction_bottom_at": "zone-boundary point k = (0.5, 0.5, 0)", "valence_spin_splitting_meV": 0, "valence_spin_splitting_coefficient_α_eV_Å": 0, "conduction_spin_splitting_meV": 0, "conduction_spin_splitting_coefficient_α_eV_Å": 0}, "structure": {"cell": {"a": 11.781, "b": 5.483, "c": 7.63, "beta": 113.63}, "sites": [["Y", "8f", 0.1397, 0.4939, 0.2527], ["Hf", "4a", 0, 0, 0], ["O", "4e", 0, 0.1773, 0.25], ["O", "8f", 0.0747, 0.3261, 0.9573], ["O", "8f", 0.174, 0.1541, 0.6461]], "relaxed_in": "r²SCAN", "starting_structure": "a calculated one from the Materials Project"}, "ground_state": {"method": "r²SCAN", "program": "dft", "energy_above_hull_meV_per_atom": 65, "magnetic_order": "none"}, "notes_on_the_results": {"notes": ["Without the coupling, neither edge is a threefold level that lies clear of the other bands, so no split-off energy is given.", "The remaining notes are on the crystal's structure and ground state.", "Another structure of this formula, one from the Materials Project in space group Pnma, lies 33 meV per atom below the crystal."]}, "run_times": {"this_property": ["r²SCAN+SOC single point with band energies (16 atoms, 45 k-points, with a search for the band edges over many further k-points): 17 s on 16 vCPUs (AMD EPYC)."]}}